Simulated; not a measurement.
{"formula": "V2Pd9Ga", "space_group": "P4/mmm", "property": "electric field gradients and quadrupole couplings", "method": {"name": "r²SCAN", "program": "our DFT code", "known_error": "In our tests on 74 crystals, none a known magnet or with a U, 83 quadrupole couplings lay typically 10% from the measured ones, but small ones can be far off, and in four salts with nearly degenerate d orbitals Fe's Mössbauer splittings were mostly 1.6 to 3 times too large."}, "notes": ["The gradients are for atoms at rest. Vzz is the tensor's principal value of largest size. A coupling is the size of eQVzz/h, for the isotope's tabulated quadrupole moment Q (Stone, IAEA, INDC(NDS)-0833, 2021). A site's number counts its element's sites in the structure's order.", "The gradients are those of the magnetic state, whose order, uneven filling of the orbitals or slight distortion can give a site a gradient or an asymmetry that the structure's symmetry forbids. Where it makes a site's atoms differ, the largest is given. An NQR line leaves out the hyperfine field of that order, which would split it.", "The remaining notes are on the crystal's structure and ground state.", "r²SCAN can give a metal moments that are too large, or that the real one lacks, and can choose the wrong order."], "caution": "Some of these results are doubtful; see the notes after them.", "structure": {"cell": {"a": 3.864, "c": 11.707}, "sites": [["V", "2g", 0, 0, 0.3291], ["Pd", "1c", 0.5, 0.5, 0], ["Pd", "2e", 0, 0.5, 0.5], ["Pd", "2h", 0.5, 0.5, 0.3344], ["Pd", "4i", 0, 0.5, 0.1694], ["Ga", "1a", 0, 0, 0]], "relaxed_in": "r²SCAN", "starting_structure": "a calculated one from the Alexandria database"}, "values": {"sites": {"V": {"Vzz_1e21_V_per_m2": -2.06, "asymmetry": 0.0, "isotope": "51V", "quadrupole_coupling_size_MHz": 2.59, "highest_NQR_line_MHz": 0.554}, "Pd1": {"Vzz_1e21_V_per_m2": -7.02, "asymmetry": 0.0, "isotope": "105Pd", "quadrupole_coupling_size_MHz": 112, "highest_NQR_line_MHz": 33.6}, "Pd2": {"Vzz_1e21_V_per_m2": -5.12, "asymmetry": 0.07, "isotope": "105Pd", "quadrupole_coupling_size_MHz": 81.7, "highest_NQR_line_MHz": 24.5}, "Pd3": {"Vzz_1e21_V_per_m2": -7.73, "asymmetry": 0.0, "isotope": "105Pd", "quadrupole_coupling_size_MHz": 123, "highest_NQR_line_MHz": 37.0}, "Pd4": {"Vzz_1e21_V_per_m2": -7.37, "asymmetry": 0.06, "isotope": "105Pd", "quadrupole_coupling_size_MHz": 118, "highest_NQR_line_MHz": 35.3}, "Ga": {"Vzz_1e21_V_per_m2": 0.64, "asymmetry": 0.0, "Vzz_axis": "along c", "isotope": "69Ga", "quadrupole_coupling_size_MHz": 2.66, "highest_NQR_line_MHz": 1.33}}}, "ground_state": {"method": "r²SCAN", "program": "our DFT code", "energy_above_hull_meV_per_atom": 3, "magnetic_order": "antiferromagnetic"}, "notes_on_the_results": {"notes": ["By Löwdin's projections, Ga's p orbital along the axis of Vzz holds 0.72 electrons, and the two across it 0.69 each on average. These counts move charge from anions to cations, so they compare only between sites with like neighbours, and to about 0.03 electron. In our tests an imbalance of under 0.2 electron followed the gradient poorly.", "The gradient at Pd1, Pd2, Pd3 and Pd4 is what is left of large parts that cancel. In our repeats of gradients over 0.3 × 10²¹ V/m² that passed our other checks, our DFT code's and VASP's sizes differed by over a quarter at 3 of 36 sites of Pd and 12 of 55 of Pt.", "At V, Pd1, Pd2, Pd3 and Pd4, a coarser mesh of k-points may change the gradient by up to a quarter, or by 0.04 × 10²¹ V/m² where it is small."]}, "run_times": {"this_property": ["Our DFT code, r²SCAN single point with electric field gradients, 2 runs (24 atoms, spin-polarised): 46 s (294 k-points) and 86 s (576 k-points) on 16 vCPUs (AMD EPYC).", "Our DFT code, r²SCAN single point (24 atoms, 294 k-points, spin-polarised): 60 s on 16 vCPUs (AMD EPYC).", "Together these used 51 vCPU-minutes."]}}